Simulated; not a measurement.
{"subject": "Segregation of Ru to the coincidence interface of Rh(111) with two sheets of graphene", "series": ["Guests at the coincidence interface of Rh(111) with two sheets of graphene, in which the guest changes", "Ru at the interfaces of Rh (fcc), in which the other material or the faces that meet changes"], "method": "Plane-wave PAW r²SCAN+rVV10, at a cutoff of 450 eV, with no spin–orbit coupling, zero-point energy or entropy. The periodic cell has 155 sites and one guest for every 0.81 nm² of the interface, 9.7 Å from its images. Its size is fixed, and its second interface, whose atoms are held, is 15.8 Å away across the Rh. The learned potential PET-MAD proposed forms at the interface from 25 starts. r²SCAN+rVV10 relaxed 7 of those forms, mostly the likeliest to be lowest. The perfect crystal, in a cell of 108 sites, was searched likewise. The starts had the guest both on sites and in holes, and an atom that it replaces goes to the perfect crystal. A guest beside a vacancy wasn't tried, and a large one may lie lower there. Nor was it tried on the sites of the C or inside that, where it may lie lower. Relaxations ran to 0.015 eV/Å, looser than the program's default, on 6 k-points with a Gaussian smearing of 0.25 eV. Each energy is a single point on 35 k-points, at a smearing of 0.15 eV, with a search for lower electronic states, extrapolated to no smearing. In those the program solves a few k-points and interpolates to the rest, which isn't its default, and the search's trials take a coarser mesh. The other cells' meshes are about as dense. The other methods are such single points on r²SCAN+rVV10's lowest structures, scaled to their own volume of Rh: rev-vdW-DF2 (390 eV, lengths × 1.0064) and RPBE+D4 (390 eV, lengths × 0.995). Neighbours are an element's atoms up to 1.25 times as far as its nearest. A segregation energy is a form's energy less that of the guest's lowest form in the perfect crystal, so a negative one means that the interface binds it. Whether the guest would dissolve or precipitate isn't tested.", "known_errors": "In our tests on 6 cases at interfaces, twice the area moved the lowest segregation energy by 0.04 eV on average (8% of the mean size, and at most 0.11 eV), and the change in the work of separation by 0.07 eV on average (8% of the mean size, and at most 0.18 eV). Harder searches on other potentials found a form over 0.05 eV lower, in the bulk or at the interface, in none of 20 random cases, and on the faces in 4 of 20. None of those tests had a compound wire or SiO2. ", "lab_check": "Too few measurements could be compared to pass or fail our segregation energies at interfaces. Against the only one, a loosely measured enthalpy at Al's interface with Al₂O₃, r²SCAN bound the guest too weakly, by 57% of the measured size.", "clean_interface": {"method": "r²SCAN+rVV10", "surface_cells_of_wire_and_partner": [13, 16], "angle_between_their_shortest_lattice_vectors_deg": 13.9, "wire_strain_percent": 0, "partner_principal_strains_percent": [-1.6, -1.6], "wire_thickness_A": 15.8, "partner_thickness_A": 6.4, "wire_atoms_in_a_full_layer": 13, "wire_atoms_added_at_the_interface": 0, "wires_outer_layers": [{"atoms": 13, "spacing_from_the_partners_first_layer_A": 3.16}], "pairs_across_the_interface": {"Rh-C": {"shortest_A": 2.91}}, "work_of_separation_J_m2": 0.61, "work_of_parting_one_layer_within_the_wire_J_m2": 5.23, "found_by": "learned potentials' searches over translations and the number of the wire's atoms, with the lowest forms relaxed in r²SCAN+rVV10. The orientation and termination were chosen, and the interface was kept sharp."}, "doubts": ["Some of these results are doubtful; see the notes after them."], "in_the_perfect_crystal": [{"form": "in place of Rh", "r²SCAN+rVV10": {"site_without_the_guest": {"neighbours": "12 Rh at a mean 2.68 Å", "Voronoi_volume_A3": 13.6}, "guest_to_neighbours_A": {"Rh": [2.66, 2.66, 2.66, 2.66, 2.66, 2.66, 2.66, 2.66, 2.66, 2.66, 2.66, 2.66]}, "guest_Voronoi_volume_A3": 13.4, "largest_move_of_the_host_A": 0.01, "guest_Bader_charge_e": 0.25, "guest_Hirshfeld_moment_muB": 0.0}, "rev-vdW-DF2": {"guest_Hirshfeld_moment_muB": 0.0}, "RPBE+D4": {"guest_Hirshfeld_moment_muB": 0.0}}], "at_the_interface": [{"form": "in place of Rh, 3.7 Å from the plane", "such_places_per_nm2": 3.71, "r²SCAN+rVV10": {"site_without_the_guest": {"neighbours": "12 Rh at a mean 2.67 Å", "Voronoi_volume_A3": 13.4}, "guest_to_neighbours_A": {"Rh": [2.61, 2.62, 2.62, 2.66, 2.66, 2.66, 2.66, 2.67, 2.67, 2.67, 2.67, 2.67]}, "guest_Voronoi_volume_A3": 13.2, "largest_move_of_the_host_A": 0.07, "guest_Bader_charge_e": 0.3, "guest_Hirshfeld_moment_muB": 0.0, "segregation_energy_eV": -0.12}, "rev-vdW-DF2": {"guest_Hirshfeld_moment_muB": 0.0}, "RPBE+D4": {"guest_Hirshfeld_moment_muB": 0.0}}, {"form": "in place of Rh, 3.7 Å from the plane", "such_places_per_nm2": 3.71, "r²SCAN+rVV10": {"site_without_the_guest": {"neighbours": "12 Rh at a mean 2.67 Å", "Voronoi_volume_A3": 13.4}, "guest_to_neighbours_A": {"Rh": [2.62, 2.62, 2.62, 2.66, 2.66, 2.66, 2.66, 2.66, 2.66, 2.67, 2.67, 2.67]}, "guest_Voronoi_volume_A3": 13.2, "largest_move_of_the_host_A": 0.06, "guest_Bader_charge_e": 0.3, "guest_Hirshfeld_moment_muB": 0.0, "segregation_energy_eV": -0.11}}, {"form": "in place of Rh, 3.7 Å from the plane", "such_places_per_nm2": 3.71, "r²SCAN+rVV10": {"site_without_the_guest": {"neighbours": "12 Rh at a mean 2.67 Å", "Voronoi_volume_A3": 13.4}, "guest_to_neighbours_A": {"Rh": [2.62, 2.62, 2.63, 2.66, 2.66, 2.66, 2.66, 2.66, 2.66, 2.67, 2.67, 2.67]}, "guest_Voronoi_volume_A3": 13.2, "largest_move_of_the_host_A": 0.06, "guest_Bader_charge_e": 0.3, "guest_Hirshfeld_moment_muB": 0.0, "segregation_energy_eV": -0.11}}, {"form": "in place of Rh, 3.7 Å from the plane (the tightest site)", "such_places_per_nm2": 3.71, "r²SCAN+rVV10": {"site_without_the_guest": {"neighbours": "12 Rh at a mean 2.67 Å", "Voronoi_volume_A3": 13.4}, "guest_to_neighbours_A": {"Rh": [2.62, 2.62, 2.62, 2.66, 2.66, 2.66, 2.66, 2.66, 2.66, 2.67, 2.67, 2.67]}, "guest_Voronoi_volume_A3": 13.2, "largest_move_of_the_host_A": 0.07, "guest_Bader_charge_e": 0.3, "guest_Hirshfeld_moment_muB": 0.0, "segregation_energy_eV": -0.11}}, {"form": "in place of Rh, 3.7 Å from the plane", "such_places_per_nm2": 1.24, "r²SCAN+rVV10": {"site_without_the_guest": {"neighbours": "12 Rh at a mean 2.67 Å", "Voronoi_volume_A3": 13.4}, "guest_to_neighbours_A": {"Rh": [2.62, 2.62, 2.62, 2.66, 2.66, 2.66, 2.66, 2.66, 2.66, 2.66, 2.66, 2.66]}, "guest_Voronoi_volume_A3": 13.2, "largest_move_of_the_host_A": 0.05, "guest_Bader_charge_e": 0.3, "guest_Hirshfeld_moment_muB": 0.0, "segregation_energy_eV": -0.11}}, {"form": "in place of Rh, 1.6 Å from the plane (the roomiest site)", "such_places_per_nm2": 3.71, "r²SCAN+rVV10": {"site_without_the_guest": {"neighbours": "9 Rh at a mean 2.67 Å and 9 C at a mean 3.74 Å", "Voronoi_volume_A3": 16.2}, "guest_to_neighbours_A": {"Rh": [2.58, 2.58, 2.58, 2.66, 2.66, 2.66, 2.66, 2.66, 2.67], "C": [3.46, 3.54, 3.61, 3.74, 3.75, 3.83, 3.98, 4.11, 4.3]}, "guest_Voronoi_volume_A3": 15.9, "largest_move_of_the_host_A": 0.08, "guest_Bader_charge_e": 0.18, "guest_Hirshfeld_moment_muB": 0.0, "segregation_energy_eV": 0.3}}, {"form": "in place of Rh, 1.6 Å from the plane", "such_places_per_nm2": 3.71, "r²SCAN+rVV10": {"site_without_the_guest": {"neighbours": "9 Rh at a mean 2.67 Å and 8 C at a mean 3.65 Å", "Voronoi_volume_A3": 16.1}, "guest_to_neighbours_A": {"Rh": [2.58, 2.58, 2.59, 2.65, 2.66, 2.66, 2.66, 2.66, 2.67], "C": [3.31, 3.49, 3.57, 3.72, 3.82, 3.94, 4.0, 4.06]}, "guest_Voronoi_volume_A3": 15.8, "largest_move_of_the_host_A": 0.05, "guest_Bader_charge_e": 0.18, "guest_Hirshfeld_moment_muB": 0.0, "segregation_energy_eV": 0.31}}], "lowest_form": {"segregation_energy_eV": {"r²SCAN+rVV10": -0.12, "rev-vdW-DF2": -0.11, "RPBE+D4": -0.13}, "agreement": "The methods agree on the sign. In r²SCAN+rVV10, rev-vdW-DF2 and RPBE+D4 the interface binds the guest. They span 0.02 eV, or 15% of the largest."}, "cohesion": {"method": "The cell is parted between its two materials by 13 Å of vacuum, with a dipole correction, and relaxed. The change in the work of separation is the guest's energy on the faces less that in its lowest form at the interface (Rice and Wang's measure), so a positive one strengthens it and a negative one embrittles it. This is ideal brittle parting, with no plasticity, and it matters only as far as the guest gathers there. r²SCAN+rVV10 relaxed 7 of the potential's forms on the faces. The two materials stay joined at the cell's second interface.", "lab_check": "This sort missed its lab check, of the sign of a guest's effect on adhesion. With the guest in the lowest form that counted on either face, r²SCAN (in some cases r²SCAN+rVV10) had the right sign in 12 of 13 cases where it lowers a measured adhesion, and in 6 of 11 where it raises one (3 of 11 before we found values on oxides' faces unsound, and stopped counting them). With the guest kept on the wire's face those were 9 of 13 and 9 of 11. Most of the measurements are loose, and a bare face can be far more reactive than a real one.", "doubts": ["Some of these results are doubtful; see the notes after them."], "with_the_guest_on_the_face_of_the_wire": {"form": "in place of Rh, 2.1 Å beneath the outermost plane of the face of Rh", "r²SCAN+rVV10": {"site_without_the_guest": {"neighbours": "12 Rh at a mean 2.67 Å", "Voronoi_volume_A3": 13.4}, "guest_to_neighbours_A": {"Rh": [2.62, 2.62, 2.62, 2.66, 2.66, 2.66, 2.66, 2.66, 2.66, 2.67, 2.68, 2.68]}, "guest_Voronoi_volume_A3": 13.2, "largest_move_of_the_host_A": 0.5, "guest_Bader_charge_e": 0.3, "guest_Hirshfeld_moment_muB": 0.01, "change_in_work_function_eV": -0.02, "segregation_energy_eV": -0.11}, "rev-vdW-DF2": {"guest_Hirshfeld_moment_muB": 0.0}, "RPBE+D4": {"guest_Hirshfeld_moment_muB": 0.0}, "change_in_work_of_separation_eV_per_guest": {"r²SCAN+rVV10": 0.01, "rev-vdW-DF2": 0.01, "RPBE+D4": 0.02}, "at_this_coverage": {"r²SCAN+rVV10": {"J_m2": 0.0, "percent_of_the_clean_work": 0.3}}, "agreement": "In r²SCAN+rVV10, rev-vdW-DF2 and RPBE+D4 the value is within 0.05 eV of zero."}, "with_the_guest_on_the_face_of_the_other_material": {"form": "added, 1.6 Å beyond the outermost plane of the face of C", "r²SCAN+rVV10": {"guest_to_neighbours_A": {"C": [2.24, 2.24, 2.25, 2.25, 2.26, 2.26]}, "largest_move_of_the_host_A": 0.45, "guest_Bader_charge_e": 0.44, "guest_Hirshfeld_moment_muB": 1.71, "change_in_work_function_eV": -0.65, "segregation_energy_eV": 5.38}, "rev-vdW-DF2": {"guest_Hirshfeld_moment_muB": 1.47}, "RPBE+D4": {"guest_Hirshfeld_moment_muB": 1.5}, "change_in_work_of_separation_eV_per_guest": {"r²SCAN+rVV10": 5.5, "rev-vdW-DF2": 5.51, "RPBE+D4": 5.6}, "at_this_coverage": {"r²SCAN+rVV10": {"J_m2": 1.09, "percent_of_the_clean_work": 178.9}}, "agreement": "The methods agree on the sign. In r²SCAN+rVV10, rev-vdW-DF2 and RPBE+D4 it raises the work of this parting, which isn't the easiest. They span 0.10 eV, or 2% of the largest."}, "notes_on_the_results": {"doubts": ["The host's moves on the faces count from a stored cell, which moves by up to 0.3 Å with no guest.", "In r²SCAN+rVV10, on the faces, the cell without the guest is magnetic, which may be an artefact.", "In RPBE+D4, on the faces, the program questioned a state or an energy (dispersion_reference_change)."]}}, "structure": {"about": "The lowest form at the interface, relaxed in r²SCAN+rVV10, in Å, from the guest outwards. The interface is normal to z.", "cell": [[9.375, 2.32, 0.0], [-6.696, 6.959, 0.0], [0.0, 0.0, 22.198]], "atoms": "Ru 0.00 0.00 0.00; Rh 1.33 -0.77 2.12; Rh -1.33 -0.76 2.12; Rh 0.00 1.54 2.12; Rh -2.66 0.00 -0.03; Rh -1.33 2.31 -0.03; Rh -1.33 -2.31 -0.03; Rh 1.34 -2.30 -0.03; Rh 1.33 2.31 -0.03; Rh 2.67 0.00 -0.03; Rh 0.00 -1.53 -2.19; Rh -1.33 0.77 -2.19; Rh 1.33 0.77 -2.19; Rh 2.68 1.54 2.12; Rh -2.68 1.55 2.13; Rh 0.01 -3.09 2.13; Rh -2.68 -1.55 -2.20; Rh 2.68 -1.54 -2.20; Rh 0.00 3.10 -2.20; Rh 4.01 -0.78 2.12; Rh -1.34 3.86 2.12; Rh 2.68 -3.10 2.12; Rh 1.35 3.87 2.12; Rh -4.02 -0.78 2.12; Rh -2.68 -3.10 2.14; Rh -4.01 2.31 -0.03; Rh -4.01 0.77 -2.19; Rh 4.02 -2.32 -0.03; Rh -1.34 -3.86 -2.19; Rh 1.34 -3.86 -2.19; Rh -2.67 3.09 -2.19; Rh 2.68 3.09 -2.19; Rh 4.02 0.77 -2.19; Rh -1.33 -0.77 -4.39; Rh 1.34 -0.77 -4.39; Rh 0.00 1.55 -4.39; Rh -5.36 0.00 -0.03; Rh 5.37 0.00 -0.03; Rh -2.68 1.55 -4.39; Rh 0.01 -3.10 -4.39; Rh 2.69 1.55 -4.40; C 0.32 -0.26 5.41; C -1.01 0.13 5.34; C 0.66 -1.61 5.35; C -2.02 -0.83 5.21; C 1.33 0.71 5.47; C -1.35 1.48 5.35; C -0.34 -2.57 5.22; C -1.68 -2.19 5.14; C 0.99 2.06 5.41; C -0.35 2.45 5.35; Rh -5.35 1.54 2.12; Rh 5.36 -1.54 -2.19; Rh -4.01 -0.77 -4.39; Rh 2.68 -3.09 -4.39; Rh -1.34 3.87 -4.39; Rh -2.67 -3.09 -4.39; Rh 1.35 3.86 -4.39; Rh 4.02 -0.77 -4.39; C 2.67 0.32 5.42; C 2.00 -1.99 5.37; C -3.36 -0.45 5.22; C 3.00 -1.03 5.36; C -2.69 1.87 5.32; C 2.00 3.03 5.36; C -0.68 3.80 5.22; C -3.69 0.90 5.30; C -0.01 -3.93 5.24; C -2.69 -3.16 5.08; Rh 0.00 0.00 -6.59; C 3.67 1.29 5.35; C 2.33 -3.35 5.33; C -3.02 3.22 5.32; C 4.34 -1.41 5.23; C -4.37 -1.41 5.22; Rh -6.69 2.33 -0.03; Rh -5.35 1.55 -4.38; Rh 6.70 -2.32 -0.03; Rh -2.67 0.00 -6.58; Rh 1.34 -2.31 -6.59; Rh -1.33 2.32 -6.59; Rh -1.34 -2.32 -6.58; Rh 1.34 2.32 -6.59; Rh 2.68 0.00 -6.59; C 5.34 -0.45 5.15; C -5.03 1.29 5.32; C 4.68 -2.77 5.24; C -5.37 2.64 5.32; Rh -4.01 2.32 -6.58; Rh 4.02 -2.32 -6.58; C -6.04 0.32 5.36; Rh -5.36 0.00 -6.59; Rh 5.36 0.00 -6.59; C -0.67 -1.16 8.52; C -1.66 -2.12 8.26; C -1.01 0.18 8.71; C 0.66 -1.55 8.70; Rh 0.01 -1.54 -8.75; Rh 1.34 0.78 -8.76; Rh -1.34 0.79 -8.76; C -3.01 -1.73 8.27; C 7.02 -2.19 5.15; C -2.34 0.57 8.70; C -0.01 1.17 8.96; C -1.33 -3.48 8.27; C -0.33 2.53 8.70; C 1.34 0.77 9.00; C 1.68 -0.59 8.96; C -3.34 -0.39 8.52; C 0.67 3.49 8.52; C 0.99 -2.90 8.72; Rh -2.68 -1.53 -8.75; C 3.03 -0.97 8.71; Rh 0.01 3.08 -8.76; Rh 2.68 -1.56 -8.76; C -1.66 2.91 8.72; C 0.00 -3.86 8.52; C 4.03 0.00 8.52; C 2.36 1.75 8.96; C 2.01 3.11 8.71; C -7.71 2.06 5.23; C 3.70 1.35 8.70; C -2.66 1.93 8.98; C 3.37 -2.31 8.70; Rh -4.02 0.78 -8.74; Rh -1.32 -3.87 -8.75; Rh -2.68 3.09 -8.75; Rh 1.35 -3.87 -8.74; Rh 4.01 0.78 -8.76; Rh -6.69 2.32 -6.58; Rh 2.70 3.10 -8.76; Rh 6.70 -2.32 -6.59; C 2.35 -3.27 8.98; C 5.35 -0.38 8.26; C -4.68 -0.01 8.72; C 4.70 -2.70 8.52; C -4.01 2.32 9.03; C 5.69 -1.74 8.27; Rh 5.35 -1.55 -8.75; C -5.03 1.35 8.98; C -6.37 1.75 8.70; Rh -1.34 -0.79 -10.89; C 7.04 -2.13 8.26; Rh -0.01 1.53 -10.97; Rh 1.36 -0.77 -10.97; Rh -0.01 -3.10 -10.89; Rh -2.66 1.57 -10.96; Rh 2.68 1.57 -10.97; Rh -2.67 -3.09 -10.86; Rh -3.99 -0.78 -10.89; Rh 1.33 3.88 -10.89; Rh -1.34 3.89 -10.89; Rh 4.04 -0.76 -10.89; Rh 2.66 -3.09 -10.96; Rh -5.35 1.53 -10.96"}, "notes_on_the_results": {"doubts": ["In RPBE+D4, at the interface, the program questioned a state or an energy (dispersion_reference_change)."]}, "run_times": ["r²SCAN+rVV10 stresses of the perfect crystal, for its lattice, in the DFT code (1 atoms): 10 s on 16 vCPUs (AMD EPYC).", "relaxations with the learned potential PET-MAD, which propose the guest's sites, 3 runs (108 to 155 atoms): 147 to 171 s each on 16 vCPUs (AMD EPYC, Intel Xeon).", "r²SCAN+rVV10 relaxation, 13 runs (108 to 155 atoms): 110 to 1,226 s each on 8 vCPUs (AMD EPYC, Intel Xeon).", "r²SCAN+rVV10 single point, with a search for lower electronic states, in the DFT code, 10 runs (108 to 155 atoms): 332 to 3,602 s each on 16 vCPUs (AMD EPYC, AMD EPYC 9755, Intel Xeon).", "rev-vdW-DF2 stresses of the perfect crystal, for its lattice, in the DFT code (1 atoms): 8 s on 16 vCPUs (AMD EPYC).", "rev-vdW-DF2 single point, with a search for lower electronic states, in the DFT code, 2 runs (108 to 155 atoms): 485 to 520 s each on 16 vCPUs (AMD EPYC 9755, Intel Xeon).", "rev-vdW-DF2 single point, with a search for lower electronic states, in the DFT code, 3 runs (108 to 155 atoms): 19 to 27 s each on one H200.", "RPBE+D4 stresses of the perfect crystal, for its lattice, in the DFT code (1 atoms): 10 s on 16 vCPUs (AMD EPYC).", "RPBE+D4 single point, with a search for lower electronic states, in the DFT code, 2 runs (108 to 155 atoms): 214 to 418 s each on 16 vCPUs (AMD EPYC, AMD EPYC 9755).", "RPBE+D4 single point, with a search for lower electronic states, in the DFT code, 3 runs (108 to 155 atoms): 18 to 25 s each on one H200.", "r²SCAN+rVV10 relaxation (155 atoms): 44 s on one H200.", "r²SCAN+rVV10 relaxation, 10 runs (155 to 156 atoms): 254 to 3,405 s each on 16 vCPUs (AMD EPYC, AMD EPYC 9755, Intel Xeon).", "r²SCAN+rVV10 single point, with a search for lower electronic states, in the DFT code (155 atoms): 114 s on one H200.", "r²SCAN+rVV10 relaxation, 3 runs (155 to 156 atoms): 23 to 55 s each on one H100.", "r²SCAN+rVV10 single point, with a search for lower electronic states, in the DFT code, 3 runs (155 to 156 atoms): 64 to 115 s each on one H100.", "rev-vdW-DF2 single point, with a search for lower electronic states, in the DFT code, 2 runs (155 to 156 atoms): 34 to 41 s each on one H100.", "RPBE+D4 single point, with a search for lower electronic states, in the DFT code, 2 runs (155 to 156 atoms): 26 to 29 s each on one H100."]}